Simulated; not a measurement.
{"formula": "Zr3AlC", "space_group": "Cmcm", "property": "shifts of the vibrations at Γ with pressure", "method": {"name": "harmonic modes at Γ, from force constants by perturbation theory in r²SCAN, in cells with 2% less and more volume, with the shape and atoms relaxed", "program": "The DFT code, with our own scripts for the modes and their slopes", "known_error": "In our only test on a metal, Sb, the slope was nearly twice the measured one, while in 14 insulators without moments, half of 62 measured slopes, all under 10 cm⁻¹ per GPa, were met within 0.4."}, "notes": ["A Grüneisen parameter is −d ln ν/d ln V, and a slope is that times the frequency over the bulk modulus, both at zero pressure and 0 K.", "In our tests, two codes' Grüneisen parameters differed by up to 0.15 for lines above 170 cm⁻¹, and mostly by up to 0.4 for those from 90 to 150, and none under 90 was compared. For a line near 90 cm⁻¹ that pressure softens fast, they were −5.9 and −4.4.", "In our tests on 20 non-magnetic metals in r²SCAN, 1.5 times the k-points along each axis changed the highest line's Grüneisen parameter by 3% or less in 18, and by 10 and 14% in the other two.", "The k-points can move a metal's low modes far: in our tests a denser mesh raised one by half in one metal, and made a large imaginary one real in another."], "caution": "Some of these results are doubtful; see the notes after them.", "structure": {"cell": {"a": 3.409, "b": 11.671, "c": 9.15}, "sites": [["Zr", "4c", 0, 0.0439, 0.25], ["Zr", "8f", 0, 0.3722, 0.0419], ["Al", "4c", 0, 0.7491, 0.25], ["C", "4a", 0, 0, 0]], "relaxed_in": "r²SCAN", "starting_structure": "a calculated one from the Alexandria database"}, "values": {"highest_mode_slope_cm-1_per_GPa": 4.6, "highest_mode_gruneisen_parameter": 1.11, "least_gruneisen_parameter_of_modes_from_50_cm-1": 0.6, "modes": [{"frequency_cm-1": 118, "symmetry": "B1u", "allowed_in": "infrared", "gruneisen_parameter": 0.8, "slope_cm-1_per_GPa": 0.7, "kinetic_energy_and_motion": "Zr 93%"}, {"frequency_cm-1": 118, "symmetry": "Ag", "allowed_in": "Raman", "gruneisen_parameter": 1.6, "slope_cm-1_per_GPa": 1.4, "kinetic_energy_and_motion": "Zr 100%"}, {"frequency_cm-1": 126, "symmetry": "Au", "allowed_in": "neither Raman nor infrared", "gruneisen_parameter": 0.9, "slope_cm-1_per_GPa": 0.8, "kinetic_energy_and_motion": "Zr 96%"}, {"frequency_cm-1": 139, "symmetry": "B1g", "allowed_in": "Raman", "gruneisen_parameter": 0.6, "slope_cm-1_per_GPa": 0.6, "kinetic_energy_and_motion": "Zr 84%, Al 16%"}, {"frequency_cm-1": 156, "symmetry": "B2u", "allowed_in": "infrared", "gruneisen_parameter": 1.5, "slope_cm-1_per_GPa": 1.7, "kinetic_energy_and_motion": "Zr 98%"}, {"frequency_cm-1": 163, "symmetry": "Ag", "allowed_in": "Raman", "gruneisen_parameter": 0.6, "slope_cm-1_per_GPa": 0.8, "kinetic_energy_and_motion": "Zr 80%, Al 20%"}, {"frequency_cm-1": 169, "symmetry": "B3g", "allowed_in": "Raman", "gruneisen_parameter": 0.9, "slope_cm-1_per_GPa": 1.1, "kinetic_energy_and_motion": "Zr 98%"}, {"frequency_cm-1": 174, "symmetry": "B2g", "allowed_in": "Raman", "gruneisen_parameter": 1.62, "slope_cm-1_per_GPa": 2.1, "kinetic_energy_and_motion": "Zr 100%"}, {"frequency_cm-1": 175, "symmetry": "B2u", "allowed_in": "infrared", "gruneisen_parameter": 0.84, "slope_cm-1_per_GPa": 1.1, "kinetic_energy_and_motion": "Zr 97%"}, {"frequency_cm-1": 178, "symmetry": "B1g", "allowed_in": "Raman", "gruneisen_parameter": 1.14, "slope_cm-1_per_GPa": 1.5, "kinetic_energy_and_motion": "Zr 100%"}, {"frequency_cm-1": 178, "symmetry": "B3g", "allowed_in": "Raman", "gruneisen_parameter": 1.74, "slope_cm-1_per_GPa": 2.3, "kinetic_energy_and_motion": "Zr 99%"}, {"frequency_cm-1": 189, "symmetry": "B1u", "allowed_in": "infrared", "gruneisen_parameter": 0.82, "slope_cm-1_per_GPa": 1.2, "kinetic_energy_and_motion": "Zr 93%"}, {"frequency_cm-1": 194, "symmetry": "B3u", "allowed_in": "infrared", "gruneisen_parameter": 0.82, "slope_cm-1_per_GPa": 1.2, "kinetic_energy_and_motion": "Zr 99%"}, {"frequency_cm-1": 231, "symmetry": "B3g", "allowed_in": "Raman", "gruneisen_parameter": 0.94, "slope_cm-1_per_GPa": 1.6, "kinetic_energy_and_motion": "Zr 79%, Al 21%"}, {"frequency_cm-1": 242, "symmetry": "Ag", "allowed_in": "Raman", "gruneisen_parameter": 1.21, "slope_cm-1_per_GPa": 2.2, "kinetic_energy_and_motion": "Zr 93%"}, {"frequency_cm-1": 251, "symmetry": "B3u", "allowed_in": "infrared", "gruneisen_parameter": 1.64, "slope_cm-1_per_GPa": 3.1, "kinetic_energy_and_motion": "Al 91%"}, {"frequency_cm-1": 254, "symmetry": "B1g", "allowed_in": "Raman", "gruneisen_parameter": 1.73, "slope_cm-1_per_GPa": 3.3, "kinetic_energy_and_motion": "Al 84%, Zr 16%"}, {"frequency_cm-1": 285, "symmetry": "B2u", "allowed_in": "infrared", "gruneisen_parameter": 1.69, "slope_cm-1_per_GPa": 3.6, "kinetic_energy_and_motion": "Al 87%"}, {"frequency_cm-1": 290, "symmetry": "Ag", "allowed_in": "Raman", "gruneisen_parameter": 1.7, "slope_cm-1_per_GPa": 3.7, "kinetic_energy_and_motion": "Al 74%, Zr 26%"}, {"frequency_cm-1": 297, "symmetry": "B1u", "allowed_in": "infrared", "gruneisen_parameter": 1.76, "slope_cm-1_per_GPa": 4.0, "kinetic_energy_and_motion": "Al 85%"}, {"frequency_cm-1": 305, "symmetry": "B3g", "allowed_in": "Raman", "gruneisen_parameter": 1.57, "slope_cm-1_per_GPa": 3.6, "kinetic_energy_and_motion": "Al 75%, Zr 25%"}, {"frequency_cm-1": 490, "symmetry": "B1u", "allowed_in": "infrared", "gruneisen_parameter": 1.34, "slope_cm-1_per_GPa": 5.0, "kinetic_energy_and_motion": "C 93%; stretches Zr–C"}, {"frequency_cm-1": 518, "symmetry": "B2u", "allowed_in": "infrared", "gruneisen_parameter": 1.15, "slope_cm-1_per_GPa": 4.5, "kinetic_energy_and_motion": "C 97%; stretches Zr–C"}, {"frequency_cm-1": 523, "symmetry": "B1u", "allowed_in": "infrared", "gruneisen_parameter": 1.04, "slope_cm-1_per_GPa": 4.1, "kinetic_energy_and_motion": "C 95%; stretches Zr–C"}, {"frequency_cm-1": 537, "symmetry": "B2u", "allowed_in": "infrared", "gruneisen_parameter": 1.1, "slope_cm-1_per_GPa": 4.4, "kinetic_energy_and_motion": "C 98%; stretches Zr–C"}, {"frequency_cm-1": 542, "symmetry": "Au", "allowed_in": "neither Raman nor infrared", "gruneisen_parameter": 1.18, "slope_cm-1_per_GPa": 4.8, "kinetic_energy_and_motion": "C 96%; stretches Zr–C"}, {"frequency_cm-1": 546, "symmetry": "B3u", "allowed_in": "infrared", "gruneisen_parameter": 1.11, "slope_cm-1_per_GPa": 4.6, "kinetic_energy_and_motion": "C 95%; stretches Zr–C"}], "bulk_modulus_GPa": 133, "percent_change_of_axes_for_1_percent_of_volume": {"a": 0.29, "b": 0.42, "c": 0.29}}, "ground_state": {"method": "r²SCAN", "program": "dft", "energy_above_hull_meV_per_atom": 2, "magnetic_order": "none"}, "notes_on_the_results": {"notes": ["If it's really a metal, free electrons largely hide the infrared lines.", "A separate calculation of its harmonic spectrum, by frozen waves, found no imaginary mode at its own wavevectors."]}, "run_times": {"this_property": ["r²SCAN relaxation in a fixed cell, 6 runs (10 atoms, 576 k-points): from 9 s (2 steps) to 48 s (4 steps) on 16 vCPUs, summing to 2.0 min.", "r²SCAN DFPT Γ-point phonons with their ground state, 3 runs (10 atoms, 576 k-points): 7.8 to 9.1 min each on 16 vCPUs (AMD EPYC), summing to 26 min.", "Together these used 7.4 vCPU-hours."]}}